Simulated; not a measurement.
{"formula": "LaNiIr", "space_group": "Imma", "property": "plasma frequency and Fermi velocity", "method": {"name": "r²SCAN", "program": "The DFT code and BoltzTraP2 26.3.1", "known_error": "In our tests on 28 metals, its plasma frequencies missed the measured ones by 13% in the median and were mostly too high, most of all in the magnets Fe and FeSn, at 1.7 and 2.6 times the measured."}, "notes": ["BoltzTraP2 interpolated the bands from 2197 irreducible k-points. The sums over the Fermi surface are at 300 K, without spin–orbit coupling. The plasma frequency is Drude's, unscreened. All electrons are taken to have one mean free path λ, which isn't calculated. Correlations that make electrons heavier are left out."], "values": {"plasma_frequency_eV": 3.46, "rms_fermi_velocity_1e5_m_per_s": 3.49, "resistivity_times_mean_free_path_1e-16_ohm_m2": 14.9, "lowest_plasma_frequency_eV": 3.02, "highest_plasma_frequency_eV": 3.68, "resistivity_times_mean_free_path_along_best_axis_1e-16_ohm_m2": 13.3, "resistivity_times_mean_free_path_along_worst_axis_1e-16_ohm_m2": 19.1}, "structure": {"cell": {"a": 5.185, "b": 5.49, "c": 7.42}, "sites": [["La", "4e", 0, 0.25, 0.6217], ["Ni", "4c", 0.25, 0.25, 0.25], ["Ir", "4a", 0, 0, 0]], "relaxed_in": "r²SCAN", "starting_structure": "a calculated one from the Alexandria database"}, "ground_state": {"method": "r²SCAN", "program": "dft", "energy_above_hull_meV_per_atom": 5, "magnetic_order": "none"}, "notes_on_the_results": {"notes": ["The plasma frequency is 3.68 eV along b, 3.64 along a and 3.02 along c, with a root mean square of 3.46. On their own k-mesh, these sums have 0.66 states per eV and atom at the Fermi level.", "The resistivity times λ is 13.3 × 10⁻¹⁶ Ω m² along b, 13.4 along a and 19.1 along c, with a harmonic mean of 14.9."]}, "run_times": {"this_property": ["r²SCAN single point with band energies (6 atoms, 432 k-points, bands at 125 k-points): 19 s on 4 vCPUs (AMD EPYC).", "r²SCAN single point with band energies, 7 runs (6 atoms, 432 k-points): from 10 s (bands at 320 k-points) to 22 s (bands at 1,098 k-points) on 16 vCPUs, summing to 1.7 min.", "BoltzTraP2, band interpolation and Boltzmann transport, 4 runs (6 atoms, 6 bands): from 4 s (125 irreducible k-points) to 27 s (2,197 irreducible k-points) on 4 vCPUs (Intel Xeon), summing to 42 s.", "Together these used 32 vCPU-minutes."]}}